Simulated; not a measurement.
{"formula": "Ca3UO6", "space_group": "P2_1/c", "property": "infrared spectrum", "method": {"name": "r²SCAN, from the harmonic vibrations at Γ and the Born charges", "program": "dft", "known_error": "In our tests of r²SCAN on 200 measured infrared and Raman lines of 41 crystals, half of the frequencies were within 1.6% and nine in ten within 7%, soft ones worst, but no intensity was compared with a measurement."}, "notes": ["By symmetry, the optical modes are 12Ag + 12Bg, seen in Raman spectra alone; and 17Au + 16Bu, seen in infrared spectra alone.", "Only a few kinds of bond are examined in naming a mode's motion, so it may also stretch others.", "The lines are at their harmonic, transverse frequencies. Stability away from Γ wasn't calculated. Intensities are areas, averaged over directions and for a mole of the formula as it's written. A relative one has the largest as 100, and is null where symmetry forbids the line. Brackets give the direction of the field that is absorbed. Only the main shares of the kinetic energy are given.", "In our test on UO₂F₂, two programs' U–O stretches differed by 5 to 7%.", "The values leave out spin–orbit coupling.", "The remaining notes are on the crystal's structure and ground state.", "A real form can lie above another if it is made at high pressure or temperature. DFT can also misrank two forms, as r²SCAN puts rutile above anatase, and hcp Co above bcc.", "Where empty 5f levels set the gap, that in r²SCAN can be far narrower than a hybrid functional's, and we haven't tested it against measurement.", "With spin–orbit coupling a gap in r²SCAN is usually too narrow, so it needn't be nearer the real one than the gap without."], "caution": "Some of these results are doubtful; see the notes after them.", "structure": {"cell": {"a": 5.713, "b": 5.954, "c": 10.013, "beta": 123.97}, "sites": [["Ca", "2a", 0, 0, 0], ["Ca", "4e", 0.224, 0.0541, 0.7409], ["U", "2d", 0.5, 0, 0.5], ["O", "4e", 0.1482, 0.1786, 0.4444], ["O", "4e", 0.2398, 0.7145, 0.4172], ["O", "4e", 0.3979, 0.0705, 0.2677]], "relaxed_in": "r²SCAN", "starting_structure": "a calculated one from the Materials Project"}, "values": {"infrared_active_lines": 33, "strongest_line_cm-1": 502, "its_intensity_km_per_mol": 1309, "total_intensity_km_per_mol": 8063, "highest_polar_longitudinal_frequency_cm-1": 700, "lines": [{"frequency_cm-1": 56, "symmetry": "Bu (⊥ b)", "relative_intensity": 14, "raman_active": false, "kinetic_energy": "U 41%, O 40%, Ca 19%", "motion": "shifts UO₆ groups"}, {"frequency_cm-1": 65, "symmetry": "Au (∥ b)", "relative_intensity": 2, "raman_active": false, "kinetic_energy": "U 59%, O 28%", "motion": "shifts UO₆ groups"}, {"frequency_cm-1": 88, "symmetry": "Ag", "relative_intensity": null, "raman_active": true, "kinetic_energy": "O 53%, Ca 47%"}, {"frequency_cm-1": 117, "symmetry": "Au (∥ b)", "relative_intensity": 0, "raman_active": false, "kinetic_energy": "U 75%", "motion": "shifts UO₆ groups"}, {"frequency_cm-1": 117, "symmetry": "Bg", "relative_intensity": null, "raman_active": true, "kinetic_energy": "O 74%, Ca 26%", "motion": "turns UO₆ groups"}, {"frequency_cm-1": 130, "symmetry": "Bu (⊥ b)", "relative_intensity": 16, "raman_active": false, "kinetic_energy": "Ca 40%, U 37%, O 23%"}, {"frequency_cm-1": 130, "symmetry": "Ag", "relative_intensity": null, "raman_active": true, "kinetic_energy": "O 71%, Ca 29%", "motion": "turns UO₆ groups"}, {"frequency_cm-1": 143, "symmetry": "Au (∥ b)", "relative_intensity": 2, "raman_active": false, "kinetic_energy": "Ca 78%, O 21%"}, {"frequency_cm-1": 159, "symmetry": "Bu (⊥ b)", "relative_intensity": 2, "raman_active": false, "kinetic_energy": "Ca 83%"}, {"frequency_cm-1": 169, "symmetry": "Au (∥ b)", "relative_intensity": 6, "raman_active": false, "kinetic_energy": "Ca 76%, U 16%"}, {"frequency_cm-1": 177, "symmetry": "Ag", "relative_intensity": null, "raman_active": true, "kinetic_energy": "Ca 89%"}, {"frequency_cm-1": 183, "symmetry": "Bu (⊥ b)", "relative_intensity": 30, "raman_active": false, "kinetic_energy": "Ca 51%, O 36%"}, {"frequency_cm-1": 184, "symmetry": "Bg", "relative_intensity": null, "raman_active": true, "kinetic_energy": "Ca 76%, O 24%"}, {"frequency_cm-1": 184, "symmetry": "Au (∥ b)", "relative_intensity": 4, "raman_active": false, "kinetic_energy": "O 57%, Ca 30%", "motion": "bends UO₆ groups"}, {"frequency_cm-1": 193, "symmetry": "Bg", "relative_intensity": null, "raman_active": true, "kinetic_energy": "Ca 63%, O 37%"}, {"frequency_cm-1": 196, "symmetry": "Au (∥ b)", "relative_intensity": 0, "raman_active": false, "kinetic_energy": "Ca 80%, O 16%"}, {"frequency_cm-1": 206, "symmetry": "Au (∥ b)", "relative_intensity": 2, "raman_active": false, "kinetic_energy": "Ca 51%, O 40%"}, {"frequency_cm-1": 207, "symmetry": "Bu (⊥ b)", "relative_intensity": 11, "raman_active": false, "kinetic_energy": "Ca 86%"}, {"frequency_cm-1": 211, "symmetry": "Bg", "relative_intensity": null, "raman_active": true, "kinetic_energy": "O 50%, Ca 50%"}, {"frequency_cm-1": 237, "symmetry": "Au (∥ b)", "relative_intensity": 2, "raman_active": false, "kinetic_energy": "O 56%, Ca 25%, U 19%", "motion": "bends UO₆ groups"}, {"frequency_cm-1": 245, "symmetry": "Bu (⊥ b)", "relative_intensity": 9, "raman_active": false, "kinetic_energy": "Ca 48%, O 29%, U 23%"}, {"frequency_cm-1": 247, "symmetry": "Ag", "relative_intensity": null, "raman_active": true, "kinetic_energy": "O 58%, Ca 42%"}, {"frequency_cm-1": 252, "symmetry": "Ag", "relative_intensity": null, "raman_active": true, "kinetic_energy": "Ca 61%, O 39%"}, {"frequency_cm-1": 253, "symmetry": "Bg", "relative_intensity": null, "raman_active": true, "kinetic_energy": "O 61%, Ca 39%"}, {"frequency_cm-1": 260, "symmetry": "Bu (⊥ b)", "relative_intensity": 6, "raman_active": false, "kinetic_energy": "Ca 50%, O 40%"}, {"frequency_cm-1": 271, "symmetry": "Au (∥ b)", "relative_intensity": 3, "raman_active": false, "kinetic_energy": "Ca 70%, O 27%"}, {"frequency_cm-1": 274, "symmetry": "Bu (⊥ b)", "relative_intensity": 0, "raman_active": false, "kinetic_energy": "Ca 45%, O 36%, U 19%"}, {"frequency_cm-1": 275, "symmetry": "Bg", "relative_intensity": null, "raman_active": true, "kinetic_energy": "O 76%, Ca 24%", "motion": "turns UO₆ groups"}, {"frequency_cm-1": 281, "symmetry": "Ag", "relative_intensity": null, "raman_active": true, "kinetic_energy": "O 79%, Ca 21%"}, {"frequency_cm-1": 281, "symmetry": "Au (∥ b)", "relative_intensity": 24, "raman_active": false, "kinetic_energy": "O 68%, Ca 27%", "motion": "bends UO₆ groups"}, {"frequency_cm-1": 288, "symmetry": "Bu (⊥ b)", "relative_intensity": 3, "raman_active": false, "kinetic_energy": "Ca 49%, O 49%"}, {"frequency_cm-1": 300, "symmetry": "Au (∥ b)", "relative_intensity": 0, "raman_active": false, "kinetic_energy": "Ca 67%, O 28%"}, {"frequency_cm-1": 331, "symmetry": "Bu (⊥ b)", "relative_intensity": 18, "raman_active": false, "kinetic_energy": "O 57%, Ca 37%", "motion": "bends UO₆ groups"}, {"frequency_cm-1": 336, "symmetry": "Au (∥ b)", "relative_intensity": 22, "raman_active": false, "kinetic_energy": "O 81%, Ca 17%", "motion": "bends UO₆ groups"}, {"frequency_cm-1": 337, "symmetry": "Bg", "relative_intensity": null, "raman_active": true, "kinetic_energy": "O 91%", "motion": "bends UO₆ groups"}, {"frequency_cm-1": 346, "symmetry": "Ag", "relative_intensity": null, "raman_active": true, "kinetic_energy": "O 94%"}, {"frequency_cm-1": 347, "symmetry": "Bu (⊥ b)", "relative_intensity": 37, "raman_active": false, "kinetic_energy": "O 83%", "motion": "bends UO₆ groups"}, {"frequency_cm-1": 370, "symmetry": "Ag", "relative_intensity": null, "raman_active": true, "kinetic_energy": "O 100%", "motion": "bends UO₆ groups"}, {"frequency_cm-1": 370, "symmetry": "Bu (⊥ b)", "relative_intensity": 39, "raman_active": false, "kinetic_energy": "O 77%, Ca 18%", "motion": "bends UO₆ groups"}, {"frequency_cm-1": 372, "symmetry": "Au (∥ b)", "relative_intensity": 12, "raman_active": false, "kinetic_energy": "O 85%", "motion": "bends UO₆ groups"}, {"frequency_cm-1": 386, "symmetry": "Ag", "relative_intensity": null, "raman_active": true, "kinetic_energy": "O 100%", "motion": "bends UO₆ groups"}, {"frequency_cm-1": 389, "symmetry": "Au (∥ b)", "relative_intensity": 0, "raman_active": false, "kinetic_energy": "O 84%", "motion": "bends UO₆ groups"}, {"frequency_cm-1": 391, "symmetry": "Bg", "relative_intensity": null, "raman_active": true, "kinetic_energy": "O 97%", "motion": "bends UO₆ groups"}, {"frequency_cm-1": 402, "symmetry": "Bu (⊥ b)", "relative_intensity": 6, "raman_active": false, "kinetic_energy": "O 95%", "motion": "bends UO₆ groups"}, {"frequency_cm-1": 419, "symmetry": "Bg", "relative_intensity": null, "raman_active": true, "kinetic_energy": "O 97%", "motion": "bends UO₆ groups"}, {"frequency_cm-1": 431, "symmetry": "Ag", "relative_intensity": null, "raman_active": true, "kinetic_energy": "O 98%", "motion": "stretches U–O antisymmetrically"}, {"frequency_cm-1": 447, "symmetry": "Ag", "relative_intensity": null, "raman_active": true, "kinetic_energy": "O 98%", "motion": "stretches U–O antisymmetrically"}, {"frequency_cm-1": 474, "symmetry": "Bg", "relative_intensity": null, "raman_active": true, "kinetic_energy": "O 99%", "motion": "stretches U–O antisymmetrically"}, {"frequency_cm-1": 491, "symmetry": "Bu (⊥ b)", "relative_intensity": 97, "raman_active": false, "kinetic_energy": "O 92%", "motion": "stretches U–O antisymmetrically"}, {"frequency_cm-1": 502, "symmetry": "Au (∥ b)", "relative_intensity": 100, "raman_active": false, "kinetic_energy": "O 90%", "motion": "stretches U–O antisymmetrically"}, {"frequency_cm-1": 510, "symmetry": "Bu (⊥ b)", "relative_intensity": 47, "raman_active": false, "kinetic_energy": "O 91%", "motion": "stretches U–O antisymmetrically"}, {"frequency_cm-1": 548, "symmetry": "Au (∥ b)", "relative_intensity": 28, "raman_active": false, "kinetic_energy": "O 88%", "motion": "stretches U–O antisymmetrically"}, {"frequency_cm-1": 565, "symmetry": "Bu (⊥ b)", "relative_intensity": 67, "raman_active": false, "kinetic_energy": "O 90%", "motion": "stretches U–O antisymmetrically"}, {"frequency_cm-1": 574, "symmetry": "Bg", "relative_intensity": null, "raman_active": true, "kinetic_energy": "O 94%", "motion": "stretches U–O antisymmetrically"}, {"frequency_cm-1": 580, "symmetry": "Au (∥ b)", "relative_intensity": 1, "raman_active": false, "kinetic_energy": "O 90%", "motion": "stretches U–O antisymmetrically"}, {"frequency_cm-1": 721, "symmetry": "Ag", "relative_intensity": null, "raman_active": true, "kinetic_energy": "O 100%", "motion": "stretches U–O symmetrically"}, {"frequency_cm-1": 723, "symmetry": "Bg", "relative_intensity": null, "raman_active": true, "kinetic_energy": "O 99%", "motion": "stretches U–O symmetrically"}]}, "ground_state": {"method": "r²SCAN", "program": "dft", "energy_above_hull_meV_per_atom": 25, "magnetic_order": "none"}, "notes_on_the_results": {"notes": ["The second strongest line, at 491 cm⁻¹, is 97% as strong as the strongest, so a small error could make them change places.", "The Born charges, as means over directions and each element's atoms, are 2.55 for Ca, 5.33 for U and −2.16 for O. A line's dipole needn't follow from the mean Born charges, since their principal values run from −3.70 to −1.27 for O.", "The remaining notes are on the crystal's structure and ground state.", "The crystal lies 25 meV per atom above another structure of this formula, one from the Materials Project in space group R-3."]}, "run_times": {"this_property": ["r²SCAN DFPT Γ-point phonons, permittivity and Born charges with their ground state (20 atoms, 60 k-points, 96-point k-mesh for the field's response in a reduced basis): 20 min on 16 vCPUs (Intel Xeon)."]}}